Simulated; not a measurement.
{"formula": "RbNpS2", "space_group": "R-3m", "property": "Mössbauer parameters", "of": {"nucleus": "237Np"}, "method": {"name": "r²SCAN+rVV10", "program": "dft", "known_error": "In our tests its isomer shifts missed 6 measured ones by 6 mm/s on average, of a range of 92."}, "notes": ["The parameters are for atoms at rest. They are calculated with harder PAW data than usual. Velocities are for the γ ray of 59.54 keV. The coupling is eQVzz, for the ground level's tabulated quadrupole moment Q of +3886 mb (Stone, IAEA, INDC(NDS)-0833, 2021).", "The isomer shift is against NpAl₂, from the density at the nucleus by a straight line that is fitted to the measured shifts of 6 sites. So few sites, of which only one is in a metal, make the known error itself unsure. The one of Np(VI) was missed by 16 mm/s when it was left out of the fit. We haven't compared this nucleus's calculated couplings with measured ones.", "Spin–orbit coupling is left out, which can move the gradients at and beside Np. In our tests it moved some heavy elements' by next to nothing, and Bi's in Bi₂Se₃ by over half.", "The gradients are those of the magnetic state, whose order, uneven filling of the orbitals or slight distortion can give a site a gradient or an asymmetry that the structure's symmetry forbids.", "The remaining notes are on the crystal's structure and ground state.", "A partly filled 5f shell has several states in r²SCAN, and a calculation can end in one that is up to 0.1 eV per atom above the lowest, with another gap and another ranking of the magnetic orders.", "The ground state's moments on neptunium are the spins alone, without the orbital moments that spin–orbit coupling brings. The real moments on neptunium, and their order, may be quite different, or they may vanish.", "r²SCAN puts the filled 5f levels of neptunium too high and the empty ones too low, so the real gap may be much wider than r²SCAN's.", "The ground state's two gaps alone don't show whether spin–orbit coupling has inverted the bands.", "With spin–orbit coupling a gap in r²SCAN+rVV10 is usually too narrow, unless the bands are inverted, so it needn't be nearer the real one than the gap without.", "r²SCAN+rVV10 can choose the wrong magnetic order, or give one to a crystal that really has none."], "caution": "The crystal's structure or ground state is in some doubt; see the notes after the results.", "structure": {"cell": {"a": 4.167, "c": 22.872}, "sites": [["Rb", "3a", 0, 0, 0], ["Np", "3b", 0, 0, 0.5], ["S", "6c", 0, 0, 0.2327]], "relaxed_in": "r²SCAN+rVV10", "starting_structure": "a calculated one from the Alexandria database"}, "values": {"sites": {"Np": {"isomer_shift_mm_per_s": 23, "quadrupole_coupling_mm_per_s": null}}}, "ground_state": {"method": "r²SCAN+rVV10", "program": "dft", "energy_above_hull_meV_per_atom": 0, "magnetic_order": "ferromagnetic", "kind_of_order_is_decided_in_this_method": false}, "notes_on_the_results": {"notes": ["At Np the calculation gives a quadrupole coupling eQVzz of +25.83 mm/s, from Vzz = +13.2 along c and η = 0.41, with Vzz in 10²¹ V/m².", "No quadrupole coupling is given as a value, since the f shell may be partly filled, and this calculation can't be relied on for which of its orbitals are filled.", "No hyperfine field is given, since at Np it usually comes mostly from the 5f electrons' orbital moment, which needs spin–orbit coupling.", "The remaining notes are on the crystal's structure and ground state.", "The magnetic order is undecided, since the lowest states are too close to rank with confidence.", "The gap depends on the order: in r²SCAN+rVV10 and on the same k-points, another state, with opposed spins and no net moment, has a gap that is 0.19 eV wider."]}, "run_times": {"this_property": ["r²SCAN+rVV10 single point with electric field gradients (4 atoms, 324 k-points, spin-polarised, 800 eV cutoff): 3.5 min on 4 vCPUs (AMD EPYC)."]}}